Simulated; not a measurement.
{"formula": "Mg4FeO5", "space_group": "P-1", "property": "band gap", "method": {"name": "HSE06, without phonons or spin–orbit coupling", "program": "dft", "known_error": "In our tests on 44 magnetic insulators of 3d metals, HSE06 missed the measured gap, mostly an edge of absorption, by 0.7 eV on average, and was usually too wide."}, "notes": ["Whether the gap is direct is judged in the zone of the magnetic cell, which is twice as large as the crystal's primitive cell and folds its bands.", "Excitations within a partly filled d shell can absorb light far below this gap.", "The remaining notes are on the crystal's structure and ground state.", "The crystal's structure is within 0.1 Å of space group Immm.", "r²SCAN+U can choose the wrong magnetic order, or give one to a crystal that really has none.", "With a U, an order of the d orbitals can distort a crystal far more than it really does."], "caution": "The crystal's structure or ground state is in some doubt; see the notes after the results.", "values": {"band_gap_eV": 3.43, "gap_type": "indirect", "least_direct_gap_eV": 3.58, "sizes_of_the_largest_moments_within_atomic_spheres_μB": {"Fe": 3.46}}, "structure": {"cell": {"a": 2.99, "b": 4.23, "c": 7.914, "alpha": 105.17, "beta": 100.26, "gamma": 90.26}, "sites": [["Mg", "2i", 0.2042, 0.2018, 0.4023], ["Mg", "2i", 0.3981, 0.3965, 0.7982], ["Fe", "1a", 0, 0, 0], ["O", "1c", 0, 0.5, 0], ["O", "2i", 0.2015, 0.7006, 0.3992], ["O", "2i", 0.3845, 0.8921, 0.7909]], "relaxed_in": "r²SCAN+U (U = 2.5 eV on Fe)", "starting_structure": "a calculated one from the Materials Project"}, "ground_state": {"method": "r²SCAN+U", "program": "dft", "energy_above_hull_meV_per_atom": 11, "band_gap_eV": 2.98, "magnetic_order": "antiferromagnetic"}, "notes_on_the_results": {"notes": ["The remaining notes are on the crystal's structure and ground state.", "The crystal's relaxation began in space group Immm with 10 atoms in the primitive cell, and didn't keep that symmetry.", "The lowest calculated mixture of competing phases rests on the fitted energy of Fe, with which that metal's compounds are usually off by 0.1 eV for each of its atoms, and seldom by over 0.3. Alloys and other metal-rich compounds of Fe are left out in r²SCAN+U, and one of them might lower the mixture."]}, "run_times": {"this_property": ["HSE06 single point with band energies, 2 runs (20 atoms, 48 k-points, bands at 5 k-points, spin-polarised): 62 to 69 s each on 16 vCPUs (AMD EPYC).", "PBEsol+U single point, 2 runs (20 atoms, 20 k-points, spin-polarised): 9 to 11 s each on 4 vCPUs (AMD EPYC).", "PBEsol+U search for the lowest filling of the orbitals (20 atoms, 20 k-points, spin-polarised, light settings): 11 s on 4 vCPUs (AMD EPYC).", "Together these used 37 vCPU-minutes."]}}